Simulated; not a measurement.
{"formula": "Pd5Cd", "space_group": "Cmmm", "property": "electric field gradients and quadrupole couplings", "method": {"name": "r²SCAN", "program": "our DFT code", "known_error": "In our tests on 74 crystals, 83 quadrupole couplings of various elements lay typically 10% from the measured ones, and within 25% four times in five, though small ones can be far off."}, "notes": ["The gradients are for atoms at rest. Vzz is the tensor's principal value of largest size. A coupling is the size of eQVzz/h, for the isotope's tabulated quadrupole moment Q (Stone, IAEA, INDC(NDS)-0833, 2021). A site's number counts its element's sites in the structure's order."], "caution": "Some of these results are doubtful; see the notes after them.", "values": {"sites": {"Pd1": {"Vzz_1e21_V_per_m2": 2.51, "asymmetry": 0.04, "Vzz_axis": "along a", "isotope": "105Pd", "quadrupole_coupling_size_MHz": 40.1, "highest_NQR_line_MHz": 12.0}, "Pd2": {"Vzz_1e21_V_per_m2": 1.3, "asymmetry": 0.33, "Vzz_axis": "along a", "isotope": "105Pd", "quadrupole_coupling_size_MHz": 20.8, "highest_NQR_line_MHz": 6.1}, "Pd3": {"Vzz_1e21_V_per_m2": -1.67, "asymmetry": 0.84, "Vzz_axis": "along b", "isotope": "105Pd", "quadrupole_coupling_size_MHz": 26.7, "highest_NQR_line_MHz": 7.24}, "Cd": {"Vzz_1e21_V_per_m2": 0.57, "asymmetry": 0.19}}}, "structure": {"cell": {"a": 3.891, "b": 12.005, "c": 3.988}, "sites": [["Pd", "2a", 0, 0, 0], ["Pd", "4i", 0, 0.3316, 0], ["Pd", "4j", 0, 0.1683, 0.5], ["Cd", "2c", 0.5, 0, 0.5]], "relaxed_in": "r²SCAN", "starting_structure": "a calculated one from the Alexandria database"}, "ground_state": {"method": "r²SCAN", "program": "our DFT code", "energy_above_hull_meV_per_atom": 0, "magnetic_order": "none"}, "notes_on_the_results": {"notes": ["At Pd2, a coarser mesh of k-points changes the gradient by 6%.", "By Löwdin's projections, Pd1's d orbitals hold 9.46 electrons, and dxy + dx²−y² − (dxz + dyz)/2 − dz² is 0.00, with z along the axis of Vzz; Pd2's d orbitals hold 9.38 electrons, and dxy + dx²−y² − (dxz + dyz)/2 − dz² is +0.07, with z along the axis of Vzz; Pd3's d orbitals hold 9.40 electrons, and dxy + dx²−y² − (dxz + dyz)/2 − dz² is −0.06, with z along the axis of Vzz. These counts move charge from anions to cations, so they compare only between sites with like neighbours, and to about 0.03 electron. A positive imbalance makes Vzz more positive, but uneven p orbitals, which aren't counted, often outweigh it.", "The gradient at Pd1, Pd2 and Pd3 is what is left of large parts that cancel. In our repeats of gradients over 0.3 × 10²¹ V/m² that passed our other checks, our DFT code's and VASP's sizes differed by over a quarter at 3 of 36 sites of Pd and 12 of 55 of Pt.", "At Cd, a coarser mesh of k-points may change the gradient by up to a quarter, or by 0.04 × 10²¹ V/m² where it is small.", "Where the asymmetry is near 1, Vzz's sign and axis say little."]}, "run_times": {"this_property": ["Our DFT code, r²SCAN single point with electric field gradients (6 atoms, 4,200 k-points): 17 s on 16 vCPUs (Intel Xeon).", "Our DFT code, r²SCAN single point with electric field gradients (6 atoms, 2,112 k-points): 56 s on 4 vCPUs (Intel Xeon).", "Our DFT code, r²SCAN single point (6 atoms, 972 k-points): 44 s on 4 vCPUs (Intel Xeon).", "Together these used 11 vCPU-minutes."]}}